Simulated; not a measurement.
{"defect": "Zn in place of Hf", "place": "1.7 Å into the amorphous HfO₂ from interface 1, amorphous InGa₃Zn₂O₈ under amorphous HfO₂", "stack": "amorphous HfO₂ on amorphous InGa₃Zn₂O₈", "series": ["Zn on the Hf site of amorphous HfO₂ in a stack of amorphous HfO₂ on amorphous InGa₃Zn₂O₈, by its depth at interface 1, amorphous InGa₃Zn₂O₈ under amorphous HfO₂"], "model": "The clean cell has 260 atoms and is 11.0 × 11.0 Å in the plane. It repeats 14 Å of amorphous InGa₃Zn₂O₈ and 12 Å of amorphous HfO₂, with no vacuum. The periodic stack has 14 Å of amorphous InGa₃Zn₂O₈ and 12 Å of amorphous HfO₂, with two abrupt interfaces and no hydrogen. Both glasses were melted and quenched together, with walls to keep their cations from mixing, on the learned potential NEP89, and then annealed on the learned potential PET-MAD, while a restraint kept the layers from polarising along the normal. This one was chosen from 8 that r²SCAN relaxed, by their energies, gaps, built-in fields and odd coordinations. It was quenched as InGaZnO₄, and Ga then replaced half of the In, evenly in depth and on the sites with fewer neighbours. r²SCAN aged it by keeping whichever of 601 local disturbances lowered it, and relaxed its atoms and its period at a fixed area. The glass rearranged on that replacement, with atoms moving by up to 2.3 Å, so a site may have other neighbours than in the InGaZnO₄ stack. It is one model of many possible local structures.", "method": "Plane-wave PAW DFT in our DFT code, with waves that fade out about a cutoff of 510 eV and end at 561, the one k-point (¼, ¼, ¼) and 0.01 eV of Gaussian smearing. The meta-GGA r²SCAN and the screened hybrid HSE06 each relaxed all the atoms, at a fixed lattice. The learned potential PET-MAD, which knows no charge, relaxed 42 starts near this site and proposed 13 forms. Rough neutral single points, and then the relaxed states' orbitals, suggested which charges could be stable with the Fermi level between about 0.0 and 4.5 eV on HSE06's scale below. No charge past ±4 was tried, nor past ±2 in a cell that differs from the clean one only by an O atom or an added H. r²SCAN relaxed the likeliest forms, and some that were built by rule, with the charge +2, +1, 0, −1 or −2. In each charge that it held, it also relaxed any new form among the lowest two that another learned potential found from those forms and 32 or more distortions. That search had two rounds, whose starts and forms are counted together, repeats included. The second had more and other distortions, and handed up to twice as many forms to r²SCAN. HSE06 relaxed the lowest of them and further starts, with the charge 0, −1 or −2. Each charge's lowest state was then solved again, in every functional, with a free spin and a search for lower electronic states. A charge counts only if it stays at the defect. Its periodic images are removed by this study's own solution of Komsa and Pasquarello's model, with a Gaussian charge and a fitted dipole between layers of calculated permittivity, lined up at the far atoms. As a check, HSE06 relaxed each state again in a cell of twice the area, without that search. A layer's band edges are calculated apart, in the same functional on a k-mesh, and lined up by the potential at its inner atoms. They are the bulk material's, and lack a thin layer's confinement, though a monolayer's are those of the lone sheet. A crystal's have r²SCAN's shift from spin–orbit coupling, which nothing else has, and a glass's lie in the tails of its bands. No energy has vibrations or temperature.", "known_errors": "Against 10 measured levels of dangling bonds at Si and SiC under SiO₂, HSE06 was 0.58 eV off on average (28% of the gap). That failed our check, as it did no better between like cases than predicting no change. On Si its +1/0 levels were on average 0.31 eV too low (28%), and its 0/−1 levels 0.13 eV too high (12%). On SiC those of a C adatom over a second-layer C, which may not be the measured centre, were 2.01 eV too high (62%). Against 46 measured levels of main-group defects in bulk crystals, placed in the middle of such stacks' channels, HSE06 gave a value for 43, and was 0.13 eV off on average (7% of the gap). That missed our marks, but beat predicting no change between like cases. Against 24 measured levels of transition metals placed likewise, HSE06 was 0.18 eV off on average (13% of the gap). That passed our check. Against 9 measured levels in insulators, which are less surely assigned, HSE06 gave a value for 7, and was 0.54 eV off on average (8% of the insulator's calculated gap), mostly too low. That missed our marks, but beat predicting no change between like cases. Against 36 measured valence offsets at insulators, HSE06 was 0.73 eV off on average (36% of their size), mostly too low. That missed our marks, but beat predicting no change between like cases. HSE06's isotropic hyperfine couplings were a median of 22% from 9 measured ones. That missed our marks, but beat predicting no change between like cases. A 4×4 k-mesh moved r²SCAN's formation energies of seven defects by up to 0.03 eV (about 1%) in a stack on Si that is 12 Å wide, and a Si vacancy's by 0.18 eV (about 5%) in one of 11 Å. The search for forms had one round unless the method says two, and it can miss a lower one, above all in a glass. After one round, a harder search put some charge over 0.1 eV lower in r²SCAN in 18 of 70 random defects, by 0.55 eV on average (19% of those formation energies) and up to 1.3. After two, a third round did so in 8 of 50 others, by 0.47 eV on average (23% of those formation energies) and up to 1.0. A state with fewer than two unpaired electrons had our DFT code's light search for lower electronic states, and its standard one lowered none of 180 such states. In 139 defects, VASP's r²SCAN levels on the same structures differed by 0.02 eV on average (0.8% of the first layer's HSE06 gap).", "notes": ["In HSE06's charge 0 the stack's own anions have bonded to each other (O88–O202), which takes two holes. A level that makes such a bond may be the stack's own, and the search reaches it beside only some defects.", "A cell of twice the area moves HSE06's energy of charge −1 by +0.19 eV, so the values aren't converged to better than that.", "In HSE06's charge −2 the atoms that have moved or rebonded reach nearly or right across the cell, so that form may need its own periodic images. ", "The defect may have further levels in its own layer's wider gap, since a charge whose orbital lies in the bands of amorphous InGa₃Zn₂O₈ can't be kept on it here.", "In HSE06 the valence band of amorphous HfO₂ reaches into the gap of amorphous InGa₃Zn₂O₈, to 0.55 eV, so a level or a Fermi level under that lies in that band."], "conventions": "Edges, levels and orbitals count from each functional's own valence edge of amorphous InGa₃Zn₂O₈, where that layer comes nearest to the defect. A formation energy has the Fermi level there, and exchanges atoms with hcp Zn and hcp Hf. A solid element has its r²SCAN structure, a dense k-mesh, and no spin unless it's Cr, Mn, Fe, Co or Ni. A hybrid's energy for a metal is a doubtful zero, as the program often warned there of an unstable state, and its search lowered Co and Ni by 0.1 to 0.3 eV an atom. Atoms keep their numbers in the clean stack. The near atoms' places count from the defect's centre, with z across the layers. Each is at its periodic image nearest that, so a bond may cross the cell's edge. An IAO charge is an atom's charge in our DFT code's intrinsic atomic orbitals. A distortion includes any shift of whole layers against each other, which so small a cell can exaggerate.", "the_site_in_the_clean_stack_in_HSE06": {"atoms": [{"atom": "Hf178", "bonds_angstrom": ["O 2.042", "O 2.060", "O 2.081", "O 2.093", "O 2.116", "O 2.209"], "iao_charge": 1.55}]}, "band_edges_eV": {"HSE06": {"amorphous InGa₃Zn₂O₈": {"valence": 0.0, "conduction": 2.86}, "amorphous HfO₂": {"valence": 0.55, "conduction": 6.1}}, "HISS": {"amorphous InGa₃Zn₂O₈": {"valence": 0.0, "conduction": 3.81}, "amorphous HfO₂": {"valence": 0.59, "conduction": 6.94}}, "TASK": {"amorphous InGa₃Zn₂O₈": {"valence": 0.0, "conduction": 2.71}, "amorphous HfO₂": {"valence": 0.41, "conduction": 5.73}}, "r²SCAN": {"amorphous InGa₃Zn₂O₈": {"valence": 0.0, "conduction": 1.71}, "amorphous HfO₂": {"valence": 0.44, "conduction": 4.88}}}, "lowest held charges as the Fermi level rises through the gap of amorphous InGa₃Zn₂O₈": {"HSE06": ["0", "−2"], "HISS": ["0", "−2"], "TASK": ["0", "−2"], "r²SCAN": ["0", "−2"]}, "charge_transition_levels": [{"charges": "0/−1", "eV": {"HSE06": 2.65, "HISS": 3.15, "TASK": 1.51, "r²SCAN": 1.54}, "against amorphous InGa₃Zn₂O₈": {"in the gap": ["HSE06", "HISS", "TASK", "r²SCAN"]}, "in_HSE06": {"both_charges_can_be_the_lowest": false, "mass_weighted_distortion_angstrom_root_u": 6.6, "note": "The two charges differ in their bonds, so the distortion and any relaxation energy include that rebonding, which may have a barrier.", "from the edges of amorphous InGa₃Zn₂O₈, eV": {"over_valence": 2.65, "under_conduction": 0.21}, "from the edges of amorphous HfO₂, eV": {"over_valence": 2.1, "under_conduction": 3.45}, "eV in a cell of twice the area": 2.7}}, {"charges": "0/−2", "eV": {"HSE06": 2.15, "HISS": 2.65, "TASK": 1.13, "r²SCAN": 1.22}, "against amorphous InGa₃Zn₂O₈": {"in the gap": ["HSE06", "HISS", "TASK", "r²SCAN"]}, "in_HSE06": {"both_charges_can_be_the_lowest": true, "mass_weighted_distortion_angstrom_root_u": 13.0, "note": "The two charges differ in their bonds, so the distortion and any relaxation energy include that rebonding, which may have a barrier.", "from the edges of amorphous InGa₃Zn₂O₈, eV": {"over_valence": 2.15, "under_conduction": 0.71}, "from the edges of amorphous HfO₂, eV": {"over_valence": 1.6, "under_conduction": 3.95}}}, {"charges": "−1/−2", "eV": {"HSE06": 1.65, "HISS": 2.16, "TASK": 0.76, "r²SCAN": 0.9}, "against amorphous InGa₃Zn₂O₈": {"in the gap": ["HSE06", "HISS", "TASK", "r²SCAN"]}, "in_HSE06": {"both_charges_can_be_the_lowest": false, "mass_weighted_distortion_angstrom_root_u": 7.8, "note": "The two charges differ in their bonds, so the distortion and any relaxation energy include that rebonding, which may have a barrier.", "from the edges of amorphous InGa₃Zn₂O₈, eV": {"over_valence": 1.65, "under_conduction": 1.21}, "from the edges of amorphous HfO₂, eV": {"over_valence": 1.1, "under_conduction": 4.45}, "at the fixed atoms of charge −1": {"vertical_level_eV": 3.71, "relaxation_energy_eV": 2.07}}}], "U = E(q+1) + E(q−1) − 2E(q), in eV, by q": {"−1": {"HSE06": -1.0, "HISS": -0.99, "TASK": -0.75, "r²SCAN": -0.64}}, "charge_states": [{"charge": "0", "formation_energy_eV": {"HSE06": 8.43, "HISS": 8.89, "r²SCAN": 8.66}, "in_HSE06": {"net_spin_moment_mu_B": 0, "atoms": [{"atom": "Zn261", "bonds_angstrom": {"O137": 1.977, "O117": 2.001, "O193": 2.003, "O113": 2.066}, "bond_angles_degrees": [80.7, 94.2, 97.4, 104.1, 121.0, 159.4], "iao_charge": 1.51}, {"atom": "Ga2", "bonds_angstrom": {"O78": 1.887, "O249": 1.92, "O212": 1.936, "O90": 1.941, "O195": 2.042}, "iao_charge": 1.08, "iao_charge_in_the_clean_stack": 1.06}, {"atom": "O91", "bonds_angstrom": {"Hf147": 2.004, "Hf144": 2.103, "In23": 2.292}, "bond_angles_degrees": [88.9, 102.4, 150.7], "iao_charge": -0.79, "iao_charge_in_the_clean_stack": -0.76}, {"atom": "In23", "bonds_angstrom": {"O259": 2.08, "O90": 2.118, "O113": 2.21, "O212": 2.276, "O91": 2.292, "O196": 2.318}, "iao_charge": 1.15, "iao_charge_in_the_clean_stack": 1.18}, {"atom": "O114", "bonds_angstrom": {"Ga33": 1.868, "Zn51": 1.952, "Hf161": 2.049}, "bond_angles_degrees": [113.8, 117.0, 128.4], "iao_charge": -0.94, "iao_charge_in_the_clean_stack": -0.94}, {"atom": "Zn51", "bonds_angstrom": {"O257": 1.856, "O114": 1.952, "O113": 1.987, "O196": 2.087}, "bond_angles_degrees": [91.0, 94.0, 99.3, 99.4, 110.6, 150.2], "iao_charge": 1.53, "iao_charge_in_the_clean_stack": 1.54}, {"atom": "O209", "bonds_angstrom": {"Ga33": 1.782, "Zn59": 1.947, "In34": 2.104}, "bond_angles_degrees": [95.0, 128.6, 134.6], "iao_charge": -0.97, "iao_charge_in_the_clean_stack": -1.03}], "new_bonds_angstrom": {"Zn51–O113": 1.99, "Zn60–O213": 2.12, "O88–O202": 1.45, "O113–Zn261": 2.07, "O117–Zn261": 2.0, "O136–Hf147": 2.75, "O137–Zn261": 1.98, "Hf166–O184": 2.57, "O193–Zn261": 2.0}, "broken_bonds_angstrom": {"Ga2–O91": 2.77, "In23–O114": 2.94, "Zn51–O209": 3.37}, "largest_move_of_a_host_atom_angstrom": {"within 5 Å": 1.08, "beyond": 0.61}, "included_correction_for_periodic_images_eV": -0.07, "near_atoms_angstrom": {"Zn261": [0.0, 0.0, 0.0], "O137": [-0.41, -1.93, -0.02], "O117": [-1.69, 0.86, 0.64], "O193": [1.07, 1.69, 0.12], "O113": [0.6, 0.16, -1.97], "O97": [2.02, -0.1, 1.66], "Hf144": [2.33, 1.28, -1.56], "O88": [-0.62, 0.13, 3.08], "Zn51": [-1.03, -0.2, -3.05], "Hf174": [-3.29, -0.09, -0.11], "O257": [-2.56, 0.18, -2.07], "Zn57": [0.01, 3.23, -0.8], "Hf170": [0.96, -3.23, 0.81], "O242": [2.68, -2.21, 0.65], "O252": [0.52, -2.33, 2.62], "Hf179": [2.55, 1.96, 1.6], "O114": [-0.95, -2.13, -2.78], "O91": [3.2, -0.61, -1.82], "Hf161": [-1.54, -3.21, -1.14], "In23": [1.69, -1.04, -3.48], "O259": [2.0, -2.88, -2.56], "Hf147": [3.63, -2.45, -1.14], "O212": [2.25, 1.15, -3.76], "O196": [0.07, -0.06, -4.82], "Ga33": [-0.55, -3.19, -4.27], "O195": [4.23, 2.15, -2.51], "Ga2": [4.13, 0.78, -4.02], "O90": [3.49, -0.97, -4.58], "O209": [-1.54, -2.42, -5.54], "O78": [-5.27, -0.1, -3.54], "In34": [-1.2, -0.6, -6.54], "Zn59": [-3.38, -2.6, -6.14], "O249": [4.58, 1.33, -5.81]}}, "change of HSE06's formation energy in a cell of twice the area, eV": 0.14, "higher_forms_without_the_electronic_search": {"r²SCAN": [{"eV_higher": 0.23, "net_spin_moment_mu_B": 0, "new_bonds_angstrom": {"Zn51–O113": 1.97, "Zn60–O213": 2.13, "O64–Hf173": 2.26, "O88–O117": 1.5, "O88–Zn261": 2.04, "O89–Hf174": 2.39, "O97–Zn261": 2.21, "O113–Zn261": 2.1, "O136–Hf147": 2.6, "O137–Zn261": 1.95, "Hf166–O184": 2.54, "O193–Zn261": 2.01}, "broken_bonds_angstrom": {"Ga2–O91": 2.75, "In23–O114": 2.77, "Zn51–O209": 3.52, "O88–Hf163": 4.04, "O140–Hf179": 2.93}}, {"eV_higher": 0.84, "net_spin_moment_mu_B": 2, "new_bonds_angstrom": {"O73–Hf164": 2.56, "O88–Zn261": 1.92, "O113–Zn261": 1.91, "O117–Zn261": 2.08, "O137–Zn261": 2.12, "Hf173–O201": 2.29, "O193–Zn261": 2.16}, "broken_bonds_angstrom": {"Hf164–O201": 3.34, "Hf176–O221": 2.88}}, {"eV_higher": 0.92, "net_spin_moment_mu_B": 0, "new_bonds_angstrom": {"Zn51–O113": 1.94, "Zn60–O213": 2.12, "O88–O252": 1.46, "O97–Zn261": 2.22, "O117–Zn261": 2.04, "O137–Zn261": 2.03, "O193–Zn261": 2.05}, "broken_bonds_angstrom": {"Ga2–O91": 2.63, "In23–O114": 3.06, "Zn51–O209": 3.55, "O88–Hf164": 3.31}}, {"eV_higher": 1.3, "net_spin_moment_mu_B": 0, "new_bonds_angstrom": {"O88–Zn261": 1.94, "O113–Zn261": 1.93, "O117–Zn261": 2.06, "O137–Zn261": 2.13, "O193–Zn261": 2.09}}]}}, {"charge": "−1", "formation_energy_eV": {"HSE06": 11.08, "HISS": 12.04, "r²SCAN": 10.2}, "in_HSE06": {"net_spin_moment_mu_B": 1, "atoms": [{"atom": "Zn261", "bonds_angstrom": {"O137": 1.972, "O193": 1.989, "O117": 2.003, "O113": 2.107}, "bond_angles_degrees": [79.7, 95.4, 95.9, 107.2, 117.1, 156.3], "iao_charge": 1.51}, {"atom": "O88", "bonds_angstrom": {"Hf163": 2.117, "Hf164": 2.142}, "bond_angles_degrees": [149.7], "iao_charge": -0.53, "iao_charge_in_the_clean_stack": -0.76}, {"atom": "Ga2", "bonds_angstrom": {"O78": 1.883, "O249": 1.925, "O212": 1.93, "O90": 1.944, "O195": 2.031}, "iao_charge": 1.08, "iao_charge_in_the_clean_stack": 1.06}, {"atom": "O91", "bonds_angstrom": {"Hf147": 2.019, "Hf144": 2.103, "In23": 2.276}, "bond_angles_degrees": [88.8, 103.1, 150.2], "iao_charge": -0.8, "iao_charge_in_the_clean_stack": -0.76}, {"atom": "In23", "bonds_angstrom": {"O259": 2.075, "O90": 2.123, "O113": 2.201, "O212": 2.276, "O91": 2.276, "O196": 2.336}, "iao_charge": 1.15, "iao_charge_in_the_clean_stack": 1.18}, {"atom": "O114", "bonds_angstrom": {"Ga33": 1.866, "Zn51": 1.955, "Hf161": 2.05}, "bond_angles_degrees": [115.2, 117.4, 126.5], "iao_charge": -0.94, "iao_charge_in_the_clean_stack": -0.94}, {"atom": "Zn51", "bonds_angstrom": {"O257": 1.856, "O114": 1.955, "O113": 1.976, "O196": 2.104}, "bond_angles_degrees": [90.8, 94.4, 98.5, 98.9, 113.4, 148.9], "iao_charge": 1.53, "iao_charge_in_the_clean_stack": 1.54}, {"atom": "O209", "bonds_angstrom": {"Ga33": 1.784, "Zn59": 1.948, "In34": 2.105}, "bond_angles_degrees": [95.0, 128.4, 134.6], "iao_charge": -0.97, "iao_charge_in_the_clean_stack": -1.03}], "new_bonds_angstrom": {"Zn51–O113": 1.98, "Zn60–O213": 2.11, "O113–Zn261": 2.11, "O117–Zn261": 2.0, "O136–Hf147": 2.68, "O137–Zn261": 1.97, "O193–Zn261": 1.99}, "broken_bonds_angstrom": {"Ga2–O91": 2.78, "In23–O114": 2.94, "Zn51–O209": 3.39, "O129–Hf179": 2.88, "O140–Hf179": 2.85}, "largest_move_of_a_host_atom_angstrom": {"within 5 Å": 1.06, "beyond": 0.58}, "hirshfeld_spins": {"O88": 0.71, "O202": 0.19}, "hyperfine_couplings_MHz": [{"atom": "O88", "isotope": "O-17", "isotropic": -47.6, "principal_values": [-284.9, 70.0, 72.0]}, {"atom": "O202", "isotope": "O-17", "isotropic": -54.3, "principal_values": [-123.2, -20.2, -19.6]}, {"atom": "O117", "isotope": "O-17", "isotropic": -12.9, "principal_values": [-31.7, -3.6, -3.3]}, {"atom": "O184", "isotope": "O-17", "isotropic": -6.2, "principal_values": [-12.9, -2.8, -2.8]}], "localised_orbitals": [{"eV": 3.53, "spin": "down", "filling": 0.0, "share_on_the_near_atoms": 0.75, "largest_shares": {"O88": 0.63, "O202": 0.17}}], "included_correction_for_periodic_images_eV": 0.04, "near_atoms_angstrom": {"Zn261": [-0.08, 0.01, 0.03], "O193": [1.05, 1.64, 0.13], "O137": [-0.47, -1.93, -0.01], "O113": [0.56, 0.14, -1.97], "O117": [-1.79, 0.94, 0.5], "O97": [2.02, -0.12, 1.72], "O88": [-0.65, 0.1, 2.62], "Hf144": [2.3, 1.26, -1.55], "Zn51": [-1.06, -0.22, -3.03], "Zn57": [-0.02, 3.2, -0.79], "Hf174": [-3.37, -0.1, -0.13], "O257": [-2.64, 0.1, -2.11], "Hf170": [0.92, -3.23, 0.8], "O242": [2.62, -2.21, 0.64], "Hf179": [2.52, 1.91, 1.62], "O252": [0.5, -2.37, 2.61], "O114": [-0.98, -2.16, -2.78], "Hf164": [-2.21, 1.56, 2.48], "O91": [3.18, -0.63, -1.81], "Hf163": [1.16, -0.57, 3.51], "Hf161": [-1.59, -3.2, -1.13], "In23": [1.66, -1.05, -3.46], "O259": [1.98, -2.9, -2.56], "O212": [2.22, 1.13, -3.75], "Hf147": [3.62, -2.48, -1.11], "O196": [0.04, -0.08, -4.82], "O195": [4.19, 2.13, -2.53], "Ga33": [-0.56, -3.2, -4.27], "Ga2": [4.1, 0.77, -4.03], "O90": [3.46, -0.98, -4.59], "O209": [-1.55, -2.44, -5.55], "O78": [-5.3, -0.1, -3.57], "In34": [-1.22, -0.61, -6.54], "Zn59": [-3.39, -2.62, -6.14], "O249": [4.56, 1.32, -5.82]}}, "change of HSE06's formation energy in a cell of twice the area, eV": 0.19, "higher_forms_without_the_electronic_search": {"HSE06": [{"eV_higher": 0.07, "net_spin_moment_mu_B": 1, "new_bonds_angstrom": {"Zn51–O113": 1.95, "Zn60–O213": 2.2, "O64–Hf173": 2.42, "O88–Zn261": 2.04, "O117–Zn261": 2.02, "O137–Zn261": 2.04, "O193–Zn261": 2.04}, "broken_bonds_angstrom": {"Ga2–O91": 2.67, "In23–O114": 2.72, "Zn51–O209": 3.47}}], "r²SCAN": [{"eV_higher": 0.05, "net_spin_moment_mu_B": 1, "new_bonds_angstrom": {"Zn51–O113": 1.97, "O64–Hf173": 2.56, "O88–Zn261": 2.05, "O113–Zn261": 2.21, "O117–Zn261": 2.02, "O137–Zn261": 2.06, "O193–Zn261": 2.06}, "broken_bonds_angstrom": {"Ga2–O91": 2.64, "Zn51–O209": 3.48}}, {"eV_higher": 0.23, "net_spin_moment_mu_B": 1, "new_bonds_angstrom": {"O88–Zn261": 1.95, "O113–Zn261": 1.95, "O117–Zn261": 2.08, "O137–Zn261": 2.12, "O193–Zn261": 2.1}}]}}, {"charge": "−2", "formation_energy_eV": {"HSE06": 12.73, "HISS": 14.19, "r²SCAN": 11.1}, "in_HSE06": {"net_spin_moment_mu_B": 0, "atoms": [{"atom": "Zn261", "bonds_angstrom": {"O137": 1.994, "O193": 1.999, "O88": 2.008, "O117": 2.059}, "bond_angles_degrees": [79.3, 95.8, 103.8, 105.7, 110.8, 143.2], "iao_charge": 1.52}, {"atom": "Ga2", "bonds_angstrom": {"O78": 1.879, "O212": 1.91, "O249": 1.935, "O90": 1.951, "O195": 2.026}, "iao_charge": 1.07, "iao_charge_in_the_clean_stack": 1.06}, {"atom": "O91", "bonds_angstrom": {"Hf147": 2.008, "Hf144": 2.106, "In23": 2.307}, "bond_angles_degrees": [87.6, 103.2, 147.4], "iao_charge": -0.8, "iao_charge_in_the_clean_stack": -0.76}, {"atom": "In23", "bonds_angstrom": {"O259": 2.082, "O90": 2.109, "O113": 2.148, "O212": 2.301, "O91": 2.307, "O196": 2.328}, "iao_charge": 1.14, "iao_charge_in_the_clean_stack": 1.18}, {"atom": "O114", "bonds_angstrom": {"Ga33": 1.864, "Zn51": 1.955, "Hf161": 2.036}, "bond_angles_degrees": [118.9, 119.6, 121.3], "iao_charge": -0.93, "iao_charge_in_the_clean_stack": -0.94}, {"atom": "Zn51", "bonds_angstrom": {"O257": 1.852, "O113": 1.904, "O114": 1.955, "O196": 2.235}, "bond_angles_degrees": [87.1, 97.1, 97.8, 98.4, 123.0, 143.6], "iao_charge": 1.53, "iao_charge_in_the_clean_stack": 1.54}, {"atom": "O209", "bonds_angstrom": {"Ga33": 1.784, "Zn59": 1.947, "In34": 2.11}, "bond_angles_degrees": [94.9, 128.1, 134.3], "iao_charge": -0.97, "iao_charge_in_the_clean_stack": -1.03}, {"atom": "O129", "bonds_angstrom": {"Hf143": 2.075, "Hf159": 2.093, "Hf171": 2.141}, "bond_angles_degrees": [106.9, 107.6, 138.3], "iao_charge": -0.77, "iao_charge_in_the_clean_stack": -0.77}], "new_bonds_angstrom": {"Zn51–O113": 1.9, "Zn60–O213": 2.08, "O64–Hf173": 2.53, "O88–Zn261": 2.01, "O117–Zn261": 2.06, "O136–Hf147": 2.68, "O137–Zn261": 1.99, "Hf171–O255": 2.66, "O193–Zn261": 2.0}, "broken_bonds_angstrom": {"Ga2–O91": 2.76, "In23–O114": 3.02, "Zn51–O209": 3.49, "O129–Hf179": 2.88, "O140–Hf179": 2.89}, "largest_move_of_a_host_atom_angstrom": {"within 5 Å": 1.13, "beyond": 0.63}, "included_correction_for_periodic_images_eV": 0.16, "near_atoms_angstrom": {"Zn261": [-0.17, 0.0, 0.48], "O193": [1.02, 1.57, 0.13], "O137": [-0.48, -1.91, 0.01], "O113": [0.6, 0.09, -2.05], "O117": [-1.93, 1.06, 0.42], "O88": [-0.59, 0.14, 2.44], "O97": [2.03, -0.15, 1.78], "Hf144": [2.26, 1.21, -1.55], "Zn51": [-1.06, -0.27, -2.91], "Zn57": [-0.06, 3.12, -0.79], "O257": [-2.7, 0.02, -2.1], "Hf174": [-3.43, -0.08, -0.1], "Hf170": [0.91, -3.24, 0.78], "O242": [2.6, -2.2, 0.62], "Hf179": [2.52, 1.87, 1.62], "O252": [0.5, -2.38, 2.59], "O114": [-1.04, -2.22, -2.78], "Hf161": [-1.63, -3.17, -1.08], "O91": [3.21, -0.65, -1.84], "In23": [1.67, -1.08, -3.5], "O259": [1.99, -2.91, -2.57], "Hf147": [3.62, -2.47, -1.11], "O212": [2.23, 1.13, -3.79], "O196": [0.04, -0.11, -4.85], "O195": [4.19, 2.13, -2.54], "Ga33": [-0.57, -3.23, -4.27], "Ga2": [4.09, 0.77, -4.04], "O90": [3.46, -0.99, -4.61], "Hf143": [5.16, 2.83, -0.62], "O129": [4.73, 3.68, 1.22], "O209": [-1.54, -2.48, -5.57], "Hf171": [3.43, 5.34, 0.84], "O78": [-5.3, -0.11, -3.62], "In34": [-1.22, -0.63, -6.52], "Hf159": [-5.31, 4.02, 3.05], "Zn59": [-3.39, -2.65, -6.15], "O249": [4.56, 1.3, -5.84]}}, "higher_forms_without_the_electronic_search": {"r²SCAN": [{"eV_higher": 0.38, "net_spin_moment_mu_B": 0, "new_bonds_angstrom": {"O88–Zn261": 2.04, "O113–Zn261": 2.02, "O117–Zn261": 2.07, "O137–Zn261": 2.13, "O193–Zn261": 2.13}}, {"eV_higher": 0.6, "net_spin_moment_mu_B": 0, "new_bonds_angstrom": {"In23–O79": 2.48, "Zn51–O113": 1.83, "Zn51–O137": 2.25, "Zn60–O213": 2.15, "O64–Hf173": 2.33, "O88–Zn261": 1.9, "O89–Hf174": 2.42, "O137–Zn261": 1.96, "O139–Zn261": 1.97, "Hf166–O221": 2.44, "O252–Zn261": 2.06}, "broken_bonds_angstrom": {"In23–O114": 3.09, "Zn51–O196": 3.94, "Zn51–O209": 4.4, "O67–Hf145": 3.05, "O109–Hf147": 2.97, "O129–Hf179": 3.11, "O140–Hf179": 3.12}}]}}], "to_add_to_HSE06's_formation_energies_eV": {"with Hf from amorphous HfO₂ that is in equilibrium with the element O": -10.39}, "charges_tried_and_not_held": {"r²SCAN": {"+2": "a hole lay in the stack's own filled states, wholly or in part", "+1": "a hole lay in the stack's own filled states, wholly or in part"}}, "agreement_of_the_functionals": {"formation_energies_of_one_sign": "3 of 3"}, "run_times": ["r²SCAN relaxation in our DFT code, 25 runs (260 atoms): 168 to 1,950 s each on 16 vCPUs (AMD EPYC, AMD EPYC 9755, Intel Xeon, Intel Xeon 6975P-C).", "search of the defect's forms with the learned potential PET-MAD, 2 runs (260 atoms): 164 to 326 s each on 16 vCPUs (AMD EPYC, Intel Xeon).", "r²SCAN single point with a search for lower states in our DFT code, 4 runs (260 atoms): 201 to 377 s each on 32 vCPUs (AMD EPYC, AMD EPYC 9755).", "r²SCAN rough single points on the proposed forms in our DFT code, 4 runs (260 atoms): 164 to 556 s each on 16 vCPUs (AMD EPYC, Intel Xeon, Intel Xeon 6975P-C, Intel Xeon Platinum 8488C).", "relaxations with a learned potential, and not DFT, 6 runs (260 atoms): 7 to 15 s each on one shared H100.", "HSE06 relaxation in our DFT code, 5 runs (260 atoms): 405 to 1,619 s each on 32 vCPUs (AMD EPYC, Intel Xeon).", "HSE06 single point with a search for lower states in our DFT code, 5 runs (260 atoms): 1,134 to 2,223 s each on 32 vCPUs (AMD EPYC).", "HISS single point with a search for lower states in our DFT code, 4 runs (260 atoms): 1,531 to 6,958 s each on 32 vCPUs (AMD EPYC, Intel Xeon).", "TASK single point with a search for lower states in our DFT code, 4 runs (260 atoms): 183 to 252 s each on 32 vCPUs (AMD EPYC).", "HSE06 relaxation in our DFT code (520 atoms): 54 s on one H200.", "HSE06 relaxation in our DFT code, 3 runs (520 atoms): 66 to 164 s each on one H100."]}